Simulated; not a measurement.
{"formula": "WMo", "space_group": "C2/m", "property": "relaxed structure and formation energy", "method": {"name": "r²SCAN", "program": "dft", "known_error": "On alloys and other crystals with few anions or none in our tests, it missed measured formation enthalpies by 0.05 eV per atom and volumes by 1.5% on average. Its competing phases and elements may have used one too. Put on one zero, their energies agreed within 0.13 meV per atom in nine of ten, but about one magnetic run in fifty ended in another state."}, "notes": ["A learned potential took the relaxation's first steps, and DFT finished it. No distortion of lower symmetry was looked for, except any that an order of spins or orbitals brings, so the crystal may be unstable against one.", "The values with spin–orbit coupling rest on a further run, with no atom moved. All the others leave it out.", "The hull is built from a list of measured and predicted phases of these elements, in the same method. Most of those were relaxed by a learned potential and then loosely by DFT, which in a few left the potential's cell as it was.", "In our tests the cohesive energies of 22 transition metals missed by 0.4 eV per atom on average, and a compound carries its elements' errors in proportion.", "The states at the Fermi level are averaged over about 0.1 eV.", "A label such as W1 counts that element's sites, in the structure's order.", "The formation energy is relative to bcc W and bcc Mo."], "caution": "Some of these results are doubtful; see the notes after them.", "structure": {"cell": {"a": 9.993, "b": 3.159, "c": 6.322, "beta": 108.42}, "sites": [["W", "2a", 0, 0, 0], ["W", "4i", 0.3327, 0, 0.1671], ["Mo", "2c", 0, 0, 0.5], ["Mo", "4i", 0.3339, 0, 0.6665]], "relaxed_in": "r²SCAN", "before_relaxation": {"source": "a calculated one from the Alexandria database", "space_group": "C2/m", "cell": {"a": 10.04, "b": 3.178, "c": 6.361, "beta": 108.64}, "sites": [["W", "2a", 0, 0, 0], ["W", "4i", 0.333, 0, 0.1672], ["Mo", "2c", 0, 0, 0.5], ["Mo", "4i", 0.3337, 0, 0.6665]]}}, "values": {"formation_energy_eV_per_atom": 0.005, "energy_above_hull_meV_per_atom": 12, "cohesive_energy_eV_per_atom": 6.79, "band_gap_eV": 0.0, "states_at_fermi_level_per_eV_per_atom": 0.43, "unenhanced_sommerfeld_coefficient_mJ_per_K2_per_mol_of_atoms": 1.03, "density_g_per_cm3": 14.72, "volume_Å3_per_atom": 15.78, "magnetic_order": "none", "formation_energy_with_spin_orbit_eV_per_atom": 0.012, "band_gap_with_spin_orbit_eV": 0.0, "states_at_fermi_level_with_spin_orbit_per_eV_per_atom": 0.41, "dimensions_of_bonding": 3, "is_polar": false, "nearest_neighbours_Å": {"Mo–Mo": 2.73, "W–Mo": 2.74}, "neighbours": {"W1": "6 Mo (4 at 2.74 and 2 at 3.16 Å) and 8 W (4 at 2.74, 2 at 3.15 and 2 at 3.16 Å)", "W2": "7 Mo (4 at 2.74 and 3 at 3.15 to 3.17 Å) and 7 W (4 at 2.74, 1 at 3.15 and 2 at 3.16 Å)", "Mo1": "8 Mo (4 at 2.73, 2 at 3.16 and 2 at 3.17 Å) and 6 W (4 at 2.74 and 2 at 3.16 Å)", "Mo2": "7 Mo (4 at 2.73 to 2.74 and 3 at 3.16 to 3.17 Å) and 7 W (4 at 2.74 and 3 at 3.15 to 3.17 Å)"}, "lowest_mixture_of_other_formulas": [{"formula": "WMo3", "space_group": "Fm-3m", "share_of_atoms": 0.6, "formation_energy_eV_per_atom": -0.002, "structure_is_from": "OQMD"}, {"formula": "W7Mo", "space_group": "R-3m", "share_of_atoms": 0.4, "formation_energy_eV_per_atom": -0.003, "structure_is_from": "Alexandria"}], "energy_above_that_mixture_meV_per_atom": 7}, "notes_on_the_results": {"notes": ["The crystal lies 12 meV per atom above another structure of this formula, one from OQMD in space group Pm-3m. That structure has a formation energy of −0.008 eV per atom and 15.8 Å³ per atom, and is listed with 2 atoms in its primitive cell. On its own mesh of k-points, that structure's gap is zero in r²SCAN.", "No lower state came from starting with parallel spins."]}, "run_times": {"relaxation_and_ground_state": ["The learned potential PET-MAD, first guess at the structure, which DFT may not use (6 atoms): 14 s on 4 vCPUs (AMD EPYC).", "r²SCAN single point, 5 runs (6 atoms): from 10 s (108 k-points, spin-polarised) to 18 s (972 k-points) on 4 vCPUs (AMD EPYC), summing to 69 s.", "r²SCAN relaxation, 2 runs (6 atoms): 15 s (432 k-points, 8 steps) and 22 s (972 k-points, 5 steps) on 16 vCPUs (AMD EPYC).", "r²SCAN single point with band energies (6 atoms, 540 k-points, bands at 614 k-points): 14 s on 16 vCPUs (AMD EPYC).", "r²SCAN single point with density of states (6 atoms, 225 k-points, 1,800-point k-mesh for the density of states): 9 s on 16 vCPUs (AMD EPYC).", "r²SCAN+SOC single point with density of states (6 atoms, 225 k-points, 1,800-point k-mesh for the density of states): 23 s on 16 vCPUs (AMD EPYC).", "Together these used 28 vCPU-minutes."]}}